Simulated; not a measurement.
{"formula": "KMoF6", "space_group": "Immm", "property": "band gap", "method": {"name": "HSE06, without phonons or spin–orbit coupling", "program": "dft", "known_error": "In our one test on a magnet of a 4d or 5d metal HSE06's gap was about 2 eV wider than the measured one, and in 44 magnetic insulators of 3d metals it missed by 0.7 eV on average."}, "notes": ["An atomic sphere holds only a third to three quarters of a 4d or 5d ion's spin.", "Coordinates of k are in the reciprocal axes of the conventional cell.", "The remaining notes are on the crystal's structure and ground state.", "The gap in r²SCAN+U may be too narrow, but a U on Mo or W can also open a gap in a crystal that is really a metal.", "r²SCAN+U can choose the wrong magnetic order, or give one to a crystal that really has none.", "A U can give moments to a compound with one d electron that really has none, as it does the metal SrVO₃, and VO₂, whose ions really pair.", "With a U, an order of the d orbitals can distort a crystal far more than it really does."], "caution": "The crystal's structure or ground state is in some doubt; see the notes after the results.", "structure": {"cell": {"a": 6.294, "b": 6.541, "c": 9.042}, "sites": [["K", "2a", 0, 0, 0], ["Mo", "2c", 0.5, 0.5, 0], ["F", "4i", 0, 0, 0.289], ["F", "8n", 0.294, 0.2918, 0]], "relaxed_in": "r²SCAN+U (U = 2.7 eV on Mo)", "starting_structure": "a guess, made by putting other elements into another crystal's structure, and relaxing or resizing it with learned potentials"}, "values": {"band_gap_eV": 2.2, "gap_type": "direct", "valence_top_at": "zone-boundary point k = (0, 0, 1)", "conduction_bottom_at": "zone-boundary point k = (0, 0, 1)", "least_direct_gap_eV": 2.2, "sizes_of_the_largest_moments_within_atomic_spheres_μB": {"Mo": 0.53}}, "ground_state": {"method": "r²SCAN+U", "program": "dft", "energy_above_hull_meV_per_atom": 20, "band_gap_eV": 1.66, "magnetic_order": "ferromagnetic", "kind_of_order_is_decided_in_this_method": false}, "notes_on_the_results": {"notes": ["Both edges belong to the majority spin.", "The conduction bands are as low at Γ, to within 0.01 eV.", "The remaining notes are on the crystal's structure and ground state.", "The crystal's relaxation began in space group Fm-3m with 8 atoms in the primitive cell, and didn't keep that symmetry.", "The crystal lies 20 meV per atom above another structure of this formula, one built by analogy with a form of KCrF₆, in space group P-1.", "The magnetic order is undecided, since the lowest states are too close to rank with confidence."]}, "run_times": {"this_property": ["HSE06 single point with band energies (8 atoms, 48 k-points, bands at 3 k-points, spin-polarised): 31 s on 16 vCPUs (Intel Xeon)."]}}